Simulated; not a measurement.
{"material": "amorphous In₆₆Mg₁₉Sn₁₅ oxide", "family": "amorphous oxide semiconductors", "design": {"base": "In", "second": "Sn", "second_percent": 15, "third": "Mg", "third_percent": 19, "fourth": null, "fourth_percent": 0}, "nominal_atomic_percent": {"In": 26.61, "Mg": 7.66, "O": 59.68, "Sn": 6.05}, "method": "One cell of this glass, which learned potentials quenched from the melt and DFT then relaxed. One cell's values scatter about the glass's. Springs kept the hot anions from pairing. So fast a quench leaves more disorder than a real glass has, and the composition may really crystallise or unmix. VASP then calculated the cells in r²SCAN+rVV10 at one k-point, without spin. A cell counts as relaxed if no force is over 0.15 eV/Å. A learned potential proposes how the ions follow a strain or a field, and directions in which it slides are pinned. That can leave one cell's modulus a fifth too high. The moduli are Voigt's averages, an upper bound. Neighbours are counted within 1.32 times the cation's usual distance to its three nearest anions, and their means are over the cations. The mean bond length averages each kind of bond's median. The formation energy is from the elements' crystals and molecules, whose runs had their own cutoff and k-meshes, with no correction. The electrons' responses are plain r²SCAN's. ε∞ is from our DFT code, by perturbation theory on a 3×3×3 mesh, with the cells as VASP had relaxed them. The ions' part of κ is VASP's, with Born charges from a finite field at one k-point. The spectrum is VASP's, of independent electrons on a 3×3×3 mesh, with the empty bands raised by HSE06's shift. Tauc's line is fitted where α is 30,000 to 200,000 per cm, and no gap is given where it ends well below the cells' lowest transitions. The index is at 633 nm, from our DFT code's ε∞, with that spectrum's dispersion.", "check_against_measurements": {"summary": "Against measurements on dense films and bulk glasses of oxides and oxynitrides, this method's mean error, and its root-mean-square error in a change, were: density 1% low and 5% (45 cases); Young's modulus 18% low and 21% (29 cases); index 1% high and 3% (34 cases); dielectric constant κ 3% low and 37% (76 cases); Tauc gap 13% low and 23% (31 cases, and 1 with no value). Over amorphous materials of all sorts, they were 1% high and 2% for 50 bond lengths, and 1% high and 13% for 53 coordination numbers. No formation energy or thermal conductivity was compared. Those cases had ε∞ from VASP's finite field at one k-point, so the index and κ with our DFT code's ε∞ haven't been compared with measurements.", "properties": {"density": {"bar": "met", "least_change_taken_as_resolved": "12%"}, "Young's modulus": {"bar": "missed, with an error in a change of 21% (23% among films), against a bar of 11% and 64% for predicting no change", "least_change_taken_as_resolved": "26%"}, "refractive index": {"bar": "missed, with an error in a change of 4.1% among films, against a bar of 3.5% and 19% for predicting no change", "least_change_taken_as_resolved": "7%"}, "dielectric constant κ": {"bar": "missed, with an error in a change of 37% (45% among films), against a bar of 15% and 90% for predicting no change", "least_change_taken_as_resolved": "57%"}, "mean bond length": {"bar": "missed, with an error in a change of 2.7% among films, against a bar of 2% and 22% for predicting no change", "least_change_taken_as_resolved": "4%"}, "mean coordination number": {"bar": "missed, with an error in a change of 13% (15% among films), against a bar of 10% and 69% for predicting no change", "least_change_taken_as_resolved": "17%"}}}, "atoms_in_the_cell": {"In": 26, "Mg": 7, "O": 58, "Sn": 6}, "density_g_per_cm3": 6.263, "youngs_modulus_gpa": 125.072, "mean_coordination": 5.385, "mean_bond_length_angstrom": 2.11, "formation_energy_ev_per_atom": -1.949, "static_dielectric_constant": 15.936, "refractive_index": 2.1, "bulk_modulus_gpa": 121.292, "shear_modulus_gpa": 47.085, "electronic_dielectric_constant": 4.173, "hse06_gap_between_levels_at_gamma_ev": 2.478, "failures": [], "structure_from_the_learned_potential": {"cubic_cell_side_angstrom": 10.853, "positions_angstrom": {"In": [[9.408, 1.658, 2.175], [8.847, 10.17, 4.288], [9.213, 4.46, 4.335], [5.638, 4.942, 3.956], [5.434, 7.848, 8.629], [7.302, 7.128, 5.709], [8.767, 1.999, 6.7], [0.89, 1.951, 4.381], [6.583, 3.744, 1.111], [2.93, 6.813, 3.682], [6.512, 1.507, 3.914], [2.744, 5.008, 6.312], [0.308, 6.307, 1.323], [2.972, 8.268, 6.411], [0.914, 9.526, 3.031], [8.526, 9.32, 8.031], [6.622, 1.539, 8.932], [2.63, 6.074, 9.292], [0.412, 8.602, 9.553], [5.951, 4.519, 7.827], [0.841, 2.725, 7.669], [3.209, 8.818, 0.601], [3.605, 1.722, 5.902], [10.287, 3.531, 10.683], [8.405, 7.234, 2.348], [9.998, 5.506, 7.585]], "Mg": [[3.018, 4.028, 1.28], [3.235, 10.618, 8.555], [10.71, 7.677, 5.146], [9.659, 0.864, 9.827], [6.036, 10.202, 6.461], [5.361, 6.585, 0.971], [1.699, 0.872, 0.118]], "O": [[1.036, 4.438, 0.891], [9.546, 7.508, 8.571], [3.175, 2.101, 0.755], [4.052, 3.586, 7.558], [9.858, 3.816, 6.276], [5.528, 1.192, 5.759], [1.207, 4.959, 7.965], [9.696, 9.317, 6.134], [6.195, 5.389, 5.966], [2.099, 9.965, 10.041], [9.812, 8.514, 3.455], [5.57, 2.125, 2.204], [10.654, 0.354, 3.412], [7.811, 0.587, 10.346], [10.713, 1.414, 0.5], [5.808, 3.243, 10.008], [4.304, 7.953, 4.854], [1.946, 3.057, 5.907], [4.887, 4.862, 1.876], [10.764, 1.23, 6.277], [9.47, 5.144, 9.608], [9.272, 6.38, 5.731], [9.629, 7.589, 0.526], [9.785, 5.808, 2.861], [7.295, 3.019, 7.671], [7.279, 8.695, 9.942], [3.453, 4.556, 10.307], [4.626, 1.063, 8.854], [9.959, 2.458, 8.784], [8.364, 1.292, 4.761], [6.709, 6.149, 8.848], [7.259, 5.962, 0.815], [3.727, 6.541, 7.577], [1.383, 9.273, 5.059], [2.902, 1.603, 3.806], [7.295, 3.721, 3.647], [1.981, 1.981, 9.242], [7.606, 0.267, 7.498], [6.855, 8.416, 7.208], [1.323, 8.577, 7.652], [1.646, 6.638, 5.402], [8.541, 3.11, 0.938], [10.323, 10.287, 8.72], [4.914, 10.405, 0.654], [1.546, 7.634, 2.38], [10.431, 3.087, 3.345], [6.811, 8.529, 1.814], [1.516, 7.218, 10.575], [2.351, 10.437, 1.785], [3.594, 4.945, 4.342], [6.984, 9.267, 4.817], [4.249, 7.737, 2.191], [2.368, 0.338, 6.909], [7.892, 0.168, 2.321], [4.417, 9.377, 7.562], [5.053, 10.6, 3.451], [6.709, 6.811, 3.685], [4.311, 7.405, 10.316]], "Sn": [[5.58, 8.68, 3.462], [0.578, 10.233, 6.72], [6.915, 10.138, 0.667], [3.981, 0.843, 2.151], [8.26, 6.728, 10.061], [3.818, 2.762, 9.549]]}}, "structure_relaxed_by_dft": {"cubic_cell_side_angstrom": 10.834, "positions_angstrom": {"In": [[9.389, 1.672, 2.19], [8.836, 10.158, 4.277], [9.202, 4.458, 4.329], [5.627, 4.92, 3.956], [5.426, 7.838, 8.612], [7.295, 7.114, 5.697], [8.748, 2.001, 6.678], [0.901, 1.954, 4.372], [6.58, 3.741, 1.113], [2.93, 6.772, 3.665], [6.501, 1.496, 3.899], [2.731, 4.994, 6.308], [0.311, 6.293, 1.315], [2.969, 8.246, 6.397], [0.909, 9.511, 3.027], [8.506, 9.305, 8.009], [6.609, 1.542, 8.907], [2.627, 6.058, 9.283], [0.4, 8.58, 9.535], [5.929, 4.516, 7.821], [0.827, 2.714, 7.655], [3.19, 8.792, 0.607], [3.61, 1.744, 5.922], [10.283, 3.519, 10.661], [8.387, 7.226, 2.34], [9.984, 5.496, 7.573]], "Mg": [[3.03, 4.019, 1.296], [3.227, 10.589, 8.543], [10.694, 7.652, 5.125], [9.635, 0.856, 9.814], [6.022, 10.189, 6.442], [5.343, 6.564, 0.959], [1.682, 0.871, 0.122]], "O": [[1.055, 4.43, 0.885], [9.53, 7.491, 8.541], [3.166, 2.097, 0.752], [4.034, 3.566, 7.542], [9.859, 3.809, 6.271], [5.527, 1.198, 5.75], [1.207, 4.956, 7.964], [9.677, 9.291, 6.117], [6.183, 5.377, 5.957], [2.081, 9.946, 10.027], [9.798, 8.496, 3.44], [5.553, 2.125, 2.19], [10.641, 0.362, 3.412], [7.79, 0.592, 10.326], [10.687, 1.41, 0.509], [5.803, 3.238, 9.992], [4.303, 7.912, 4.847], [1.933, 3.059, 5.898], [4.873, 4.858, 1.883], [10.735, 1.222, 6.262], [9.47, 5.14, 9.604], [9.26, 6.36, 5.713], [9.624, 7.603, 0.516], [9.769, 5.797, 2.843], [7.28, 3.027, 7.641], [7.266, 8.69, 9.92], [3.469, 4.557, 10.303], [4.61, 1.059, 8.833], [9.923, 2.451, 8.774], [8.358, 1.307, 4.735], [6.704, 6.143, 8.83], [7.247, 5.954, 0.811], [3.735, 6.516, 7.564], [1.384, 9.249, 5.052], [2.915, 1.606, 3.809], [7.29, 3.71, 3.631], [1.961, 1.988, 9.238], [7.589, 0.272, 7.474], [6.832, 8.407, 7.184], [1.324, 8.549, 7.643], [1.642, 6.614, 5.385], [8.538, 3.127, 0.944], [10.308, 10.272, 8.697], [4.889, 10.385, 0.654], [1.544, 7.617, 2.381], [10.431, 3.102, 3.342], [6.796, 8.517, 1.808], [1.516, 7.21, 10.565], [2.339, 10.418, 1.785], [3.584, 4.904, 4.343], [6.975, 9.263, 4.801], [4.237, 7.712, 2.185], [2.357, 0.345, 6.902], [7.87, 0.174, 2.308], [4.403, 9.363, 7.543], [5.042, 10.575, 3.442], [6.698, 6.791, 3.676], [4.296, 7.389, 10.289]], "Sn": [[5.569, 8.657, 3.456], [0.571, 10.212, 6.711], [6.888, 10.128, 0.664], [3.963, 0.843, 2.155], [8.251, 6.72, 10.042], [3.805, 2.752, 9.553]]}}, "run_times": ["r²SCAN response to a field in our DFT code, 4 runs (97 to 99 atoms): 27 to 32 s each on one H100."]}